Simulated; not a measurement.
{"formula": "CaNb(BO3)2", "space_group": "R-3", "property": "refractive index and optical absorption", "method": {"name": "r²SCAN by independent particles, moved to HSE06's gap, without excitons, local fields, phonons or spin–orbit coupling", "program": "dft", "known_error": "We have no test on magnets, and in our tests on 54 other crystals with direct gaps over 1.2 eV, it missed the refractive index measured below the gap by 3% on average."}, "notes": ["The onsets share the error of HSE06's gap. In our one test on a magnet of a 4d or 5d metal HSE06's gap was about 2 eV wider than the measured one, and in 44 magnetic insulators of 3d metals it missed by 0.7 eV on average.", "Coordinates of k are in the reciprocal axes of the conventional cell.", "The remaining notes are on the crystal's structure and ground state.", "r²SCAN can choose the wrong magnetic order, or give one to a crystal that really has none."], "caution": "Some of these results are doubtful; see the notes after them.", "structure": {"cell": {"a": 4.891, "c": 16.04}, "sites": [["Ca", "3a", 0, 0, 0], ["Nb", "3b", 0, 0, 0.5], ["B", "6c", 0, 0, 0.2421], ["O", "18f", 0.0348, 0.2971, 0.2431]], "relaxed_in": "r²SCAN", "starting_structure": "a calculated one from the Open Quantum Materials Database"}, "values": {"refractive_index_at_long_wavelengths": 1.87, "electronic_permittivity": 3.48, "refractive_index_at_589_nm": 2.09, "refractive_index_at_589_nm_by_polarisation": {"across c": 2.2, "along c": 1.85}, "birefringence_at_long_wavelengths": 0.147, "birefringence_at_589_nm": 0.45, "abbe_number": null, "onset_of_direct_absorption_at_1_per_μm_eV": 2.17, "onset_above_band_gap_eV": 0.11, "onset_of_direct_absorption_at_10_per_μm_eV": 2.22, "direct_absorption_at_589_nm_per_μm": 0, "efficiency_of_an_ideal_solar_cell_0.5_μm_thick_by_direct_absorption_percent": 9.3}, "ground_state": {"method": "r²SCAN", "program": "dft", "energy_above_hull_meV_per_atom": 64, "magnetic_order": "ferromagnetic", "kind_of_order_is_decided_in_this_method": false}, "notes_on_the_results": {"notes": ["Every transition is moved up by 1.41 eV, which makes the least direct gap 2.17 eV, as in HSE06. The band gap in HSE06 is 2.06 eV, and without phonons nothing is absorbed between the two.", "The transition across r²SCAN's least direct gap, at a point near k = (0.12, 0.06, 0.95), is forbidden or nearly so: its Kane energy 2|p|²/m is under 0.01 eV. No transition at that point up to 3.0 eV higher has a mean Kane energy of 1 eV. But absorption is strong just above that gap, so the transition across the least direct gap doesn't describe the edge.", "The polarisations' onsets lie close together: their spread, from where one reaches 1 per μm to where all do, is 0.03 eV.", "Up to 9 eV, the mean ε₂, smoothed by 0.1 eV, has peaks of 1.3 at 2.3 eV and 3.1 at 7.2 eV.", "The mean index doesn't rise from 656 nm to 486, where it is 1.96 and 1.63, so it has no Abbe number.", "Sunlight (AM1.5G) offers 13.3 mA/cm² above the band gap of 2.06 eV, of which a film 500 nm thick on a mirror, with no reflection at its front, absorbs 5.8 by direct transitions. With only the radiative loss of a perfect absorber with that gap, a film's efficiency would be 9.3%. That is as uncertain as the absorption near the edge.", "The shift exceeds the gap that it corrects, so the strength of the absorption near the edge is uncertain. Where that absorption is strong, the index is uncertain too, even at long wavelengths. In a magnet one shift for all transitions is crude, and those within an ion's own shell, which colour many such crystals, are missing. Its magnetic order, with its orbitals, has less symmetry than the given structure, and so adds to any difference between polarisations. Domains, or warmth, would average that part out.", "The order of its spins splits polarisations that the given structure makes alike, so the spread of the onsets is unsure, and the birefringence may owe something to that order.", "The remaining notes are on the crystal's structure and ground state.", "The magnetic order is undecided, since the lowest states are too close to rank with confidence.", "A distortion to a lower symmetry strains the crystal by up to 1.9% and shifts atoms by up to 0.03 Å, which is averaged out in the structure that is given.", "Without a U, the gap in r²SCAN of a compound with moments on an open d shell can be several times too narrow."]}, "run_times": {"this_property": ["HSE06 single point with band energies (10 atoms, 80 k-points, bands at 9 k-points, spin-polarised): 34 s on 16 vCPUs (AMD EPYC).", "r²SCAN single point with independent-particle optics (10 atoms, 378 k-points, 189-point k-mesh for the optics, 70 bands, k·p interpolation between the k-points, spin-polarised): 32 s on 16 vCPUs (AMD EPYC).", "r²SCAN single point with independent-particle optics (10 atoms, 378 k-points, 1 k-point for the optics, 23 empty bands, spin-polarised): 30 s on 16 vCPUs (AMD EPYC).", "Together these used 26 vCPU-minutes."]}}